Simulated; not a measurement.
{"formula": "BaCoP2O7", "space_group": "P2_1/c", "property": "Bader charges", "method": {"name": "r²SCAN+U (U = 2.3 eV on Co), with Bader's analysis of the density", "program": "our DFT code", "known_error": "In our tests on over 100 crystals, our DFT code's and VASP's mean charges of an element differed by 0.01 e in the median, and by about 0.3 e at most, in perchlorates, where our DFT code's match a calculation with all the electrons."}, "notes": ["Sites are numbered by element in the order of the structure's list, and are given only where an element's atoms differ by 0.05 e or more.", "A Bader charge is not an oxidation state: in a salt it's usually smaller, and in an alloy it also counts how the atoms share the space.", "Our own script averages the atoms' charges, and gives any maximum of the density on a bond between two like atoms of a non-metal or metalloid to those atoms.", "The remaining notes are on the crystal's structure and ground state.", "In our tests on oxides, the gap in r²SCAN with a U missed measured ones by 0.5 eV on average, and was about as often too wide as too narrow.", "r²SCAN+U can choose the wrong magnetic order, or give one to a crystal that really has none."], "caution": "The crystal's structure or ground state is in some doubt; see the notes after the results.", "values": {"mean_charges_e": {"Ba": 1.7, "Co": 1.47, "P": 3.87, "O": -1.56}, "charges_of_unlike_sites_e": {"O1": -1.54, "O2": -1.55, "O3": -1.61, "O4": -1.58, "O5": -1.55, "O6": -1.55, "O7": -1.55}, "mean_basin_volumes_Å3": {"Ba": 23.5, "Co": 10.8, "P": 2.8, "O": 15.5}}, "structure": {"cell": {"a": 5.516, "b": 8.435, "c": 13.921, "beta": 112.55}, "sites": [["Ba", "4e", 0.062, 0.1407, 0.2832], ["Co", "4e", 0.4235, 0.1564, 0.6095], ["P", "4e", 0.2015, 0.6902, 0.0162], ["P", "4e", 0.4164, 0.5475, 0.6602], ["O", "4e", 0.073, 0.1649, 0.4849], ["O", "4e", 0.2197, 0.6728, 0.9102], ["O", "4e", 0.2753, 0.6267, 0.5471], ["O", "4e", 0.293, 0.0779, 0.8048], ["O", "4e", 0.3026, 0.6254, 0.7333], ["O", "4e", 0.3413, 0.1265, 0.1473], ["O", "4e", 0.4052, 0.5896, 0.1005]], "relaxed_in": "r²SCAN+U (U = 2.3 eV on Co)", "starting_structure": "a guess, made by putting other elements into a known structure and scaling its cell"}, "ground_state": {"method": "r²SCAN+U", "program": "our DFT code", "energy_above_hull_meV_per_atom": 7, "magnetic_order": "antiferromagnetic", "kind_of_order_is_decided_in_this_method": false}, "notes_on_the_results": {"notes": ["The remaining notes are on the crystal's structure and ground state.", "The crystal lies 7 meV per atom above another structure of this formula, a measured one (COD 1001375) in space group P-1.", "The magnetic order is undecided, since the lowest states are too close to rank with confidence."]}, "run_times": {"this_property": ["Our DFT code, r²SCAN+U single point with Bader charges (44 atoms, 60 k-points, spin-polarised): 5.8 min on 16 vCPUs (Intel Xeon)."]}}